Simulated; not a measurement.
{"step": "MoO2Cl2* → MoOCl2* + O*", "covered_by": "Si*, 21 in the cell, or 16.9 a nm²", "face": "tetragonal MoSi₂(112)", "about": "Part of a network of reactions for the thermal atomic layer deposition of MoSi2 on itself. The slab was cut from the crystal at rev-vdW-DF2's lattice (a = 3.215, c = 7.867 Å), and is 8.3 Å thick, with its lowest 57% of atoms held and Si outermost. In rev-vdW-DF2 it had the lowest surface energy of 19 endings of 9 low-index faces that aren't polar, each in its smallest cell, at chemical potentials midway between those of the film's equilibria with its two neighbouring solids. In rev-vdW-DF2's tests of this slab with Cl, CO and an adatom, a finer k-mesh than the energies' moved an energy of adsorption by up to 0.02 eV (1.8%), a wider cell (where the site was the same) by 0.03 eV (2.3%), and more held layers by 0.09 eV (7.4%), where the percentages are of those energies' mean size. Its outer atoms shift off their symmetric places, in patterns that lie within 0.02 eV a cell of one another. The film is taken to be this form of the crystal, though it may grow in another, or be amorphous.", "method": "Plane-wave PAW DFT in our DFT code. rev-vdW-DF2 made the structures and vibrations, from starts that learned potentials proposed, and r²SCAN+rVV10, optB88-vdW and RPBE are single points on those structures. optB88-vdW is close kin to rev-vdW-DF2, so their agreement shows little. RPBE has no dispersion, so it binds large fragments too weakly, to the slab and to each other. A star marks what is adsorbed. Energies are electronic, with no zero-point energy unless they say so. PET-MAD ran with D3 dispersion. The slab is Mo24Si60, with its lowest 48 atoms held, in a cell of 1.24 nm² by 27.5 Å, with a dipole correction. Its k-mesh is 2×2 shifted for structures and 3×3 for energies, which are extrapolated from a Gaussian smearing of 0.2 eV. Each energy had a search for lower electronic states. rev-vdW-DF2's also tested for a magnet, and the other methods have spin only where it found one. In a bond or a structure the slab's atoms are marked (s) and the layer's (l), and z is from the slab's highest atom under the layer alone. Atoms count as bonded within 1.22 times the sum of their covalent radii plus 0.1 Å, and hollows of different stacking aren't told apart. Wavenumbers are with the slab held still, so by the reduced mass the stretch of a bond to one of its atoms is too low, by up to about half where that atom is much the lighter. The layer is held still too, so the stretch of a heavy atom's bond to one of its light atoms can be several times too low. The layer serves as the surface. Its atoms stay near their places in the lowest arrangement found in which all touch the slab, and none of the slab's moves by over about 1.8 Å. Each energy is taken against that layer alone. Whatever the equation names is added to the whole layer. Whether such a layer would form, or last at a process's temperature, isn't tested here. Each reactant and product is at its lowest found, in a cell of its own with the whole layer.", "the_layer_alone_in_rev-vdW-DF2": {"copies_by_their_bonds": {"Si to 1 Si": 10, "Si to 1 Mo and 2 Si": 5, "Si to 1 Mo and 3 Si": 2, "no bond to the slab": 2, "Si to 1 Mo and 1 Si": 1, "Si to 1 Mo and 4 Si": 1}, "contacts_of_bonding_length_between_copies": {"Si–Si": 33}, "it_rebuilds_the_face": "It moves atoms of the slab by up to about 1.6 Å."}, "search": "The learned potential PET-MAD began 18 scans and 40 guesses with the bonds half made, and refined the lowest. DFT tried 2 of its lowest paths, and a lower one may exist. Moves between sites are taken to be faster than the step.", "known_errors": ["Against 15 barriers of small molecules on Ru, Rh, Ir and NiAl, derived from measurements (three are those of functionals that match molecular beams, one of them RPBE), the mean absolute error was 0.41 eV (46% of the mean size) in rev-vdW-DF2, 0.50 (55%) in r²SCAN+rVV10, 0.35 (39%) in optB88-vdW and 0.16 (18%) in RPBE. On average rev-vdW-DF2 put the 7 from the gas 0.56 eV (77%) too low, the 5 splittings on the surface 0.29 eV (31%) too low and the 3 recombinations 0.28 eV (22%) too high. In rev-vdW-DF2, 29 differences between them of over 0.2 eV (0.87 on average) were 58% off, and 86% had the right sign. So rev-vdW-DF2 missed our pass mark (0.2 eV and 25%, with differences under 50% off and 85% right in sign). RPBE met it. Trends between faces are barely tested. No measured case had a halogen, a precursor or a large ligand, or was on Mo or a silicide.", "In all 26 whole reactions that were checked against tabulated enthalpies (of metal halides, carbonyls and RuO₄), all four methods put the way from the gaseous precursor to the film too far uphill, by a mean 1.6 to 1.9 eV a molecule (47% to 57% of the mean size). Their spread doesn't show this error, and how it's shared among the steps is unknown.", "That check is of clean faces. Among spectators only two values were checked, water's binding among O on Ru and CO's barrier to burning among O on Rh (with 0.44 of a layer, against the measured 0.5), and the mean absolute error was 0.18 eV (20% of the mean size) in rev-vdW-DF2, 0.33 (37%) in r²SCAN+rVV10, 0.18 (21%) in optB88-vdW and 0.27 (30%) in RPBE. These are too few for a pass.", "A lower arrangement may exist. A fragment that is no step's reactant has seldom had such a start.", "Of 161 random states and tops on covered faces, a search twice as long from another seed found one lower by over 0.1 eV for 29 (18%), by 1.12 eV at most, and only a higher one for 25. It found one for 1 of the 2 that had none.", "In 14 random cases with no spin in the narrower cells, VASP's r²SCAN+rVV10 gave the saddles' heights over their two ends within 0.008 eV of this program's on average (1.0% of their mean size), and 0.04 eV at worst."], "outcome": "The top is a saddle that was converged on DFT's forces, with a negative curvature along its mode. DFT relaxations from its two sides gave the structures before and after it. Those could stop at 0.05 eV/Å, so either may be a shelf and no true minimum. The saddle's mode hardly changes the reacting Mo–O distance, so it's mainly another motion, such as a turn, a slide or an approach to the slab.", "top_above_the_reactants_eV": {"covered": {"rev-vdW-DF2": 0.13, "r²SCAN+rVV10": 0.07, "optB88-vdW": 0.26, "RPBE": 0.52, "range": "0.45 eV, 184% of their mean size (0.19 eV without RPBE)"}, "clean": {"rev-vdW-DF2": 0.39, "r²SCAN+rVV10": 0.17, "optB88-vdW": 0.47, "RPBE": 0.52}}, "top_above_the_free_molecule_eV": {"covered": {"rev-vdW-DF2": -2.16, "r²SCAN+rVV10": -2.65, "optB88-vdW": -2.23, "RPBE": -0.44, "range": "2.21 eV, 118% of their mean size (0.49 eV without RPBE)", "signs": "agree"}, "clean": {"rev-vdW-DF2": -2.57, "r²SCAN+rVV10": -3.07, "optB88-vdW": -2.55, "RPBE": -0.88}}, "rise_of_the_top_from_the_clean_face_eV": {"r²SCAN+rVV10": 0.43, "optB88-vdW": 0.32, "RPBE": 0.43, "signs": "agree"}, "rates": {"about": "By transition-state theory, at kT/h over the highest in free energy of the top and the two sides, with no tunnelling, diffusion or count of equivalent paths. Where two fragments meet, a constant is per site, and is to be multiplied by both coverages. The adsorbate's atoms vibrate harmonically on a rigid slab, with imaginary modes and those under 50 cm⁻¹ raised to that, which understates the entropy of what is loosely bound. They leave out the layer's own vibrations and the entropy of its arrangements. The products apart have no energy here, so no rise to them is counted.", "°C": [200, 300, 400], "forward": {"rev-vdW-DF2_zero_point_change_to_the_top_eV": 0.0, "rev-vdW-DF2_prefactor_over_the_top_at_300_°C_per_s": "1.6e+11", "log10_rate_constant_per_s": {"rev-vdW-DF2": [9.8, 10.1, 10.2], "r²SCAN+rVV10": [10.5, 10.6, 10.7], "optB88-vdW": [8.5, 8.9, 9.3], "RPBE": [5.7, 6.6, 7.3], "range": [4.8, 4.0, 3.4], "range_without_RPBE": [2.0, 1.7, 1.4]}}, "from_the_gas": {"about": "Of an ideal gas that is trapped at every collision, and then either leaves or takes this step, on 15 sites a nm².", "collisions_per_site_and_s_at_10_Pa": [5700.0, 5200.0, 4800.0], "log10_chance_per_collision": {"rev-vdW-DF2": [0.0, 0.0, 0.0], "r²SCAN+rVV10": [0.0, 0.0, 0.0], "optB88-vdW": [0.0, 0.0, 0.0], "RPBE": [-2.0, -2.6, -3.1], "range": [2.0, 2.6, 3.1], "range_without_RPBE": [0.0, 0.0, 0.0]}}}, "in_rev-vdW-DF2": {"apart": {"MoO2Cl2*": "Mo to 1 Si; O to 1 Si", "O*": "O to 2 Si"}, "along_the_path": {"before": {"eV_against_the_top_on_the_structures_mesh": -0.1, "parting_Mo1–O4_Å": 2.28, "bonded": "Mo to 5 Si; Cl to 1 Si; O to 2 Si (×2)"}, "top": {"eV_against_the_top_on_the_structures_mesh": 0.0, "parting_Mo1–O4_Å": 2.38, "bonded": "Mo to 5 Si; Cl to 1 Si; O to 2 Si (×2)"}, "after": {"eV_against_the_top_on_the_structures_mesh": -1.39, "parting_Mo1–O4_Å": 3.82, "bonded": "Mo to 4 Si; O to 2 Si (×2)"}}, "at_the_top": {"bonds_to_the_slab_Å": {"Mo1–Si(l)": [2.47, 2.56, 2.72, 2.95, 3.03], "Cl2–Si(l)": [2.27], "O4–Si(l)": [1.72, 1.74], "O5–Si(l)": [1.75, 1.76]}, "own_bonds_Å": {"Mo1–Cl2": 2.56, "Mo1–Cl3": 2.34, "Mo1–O4": 2.38, "Mo1–O5": 2.19}, "bader_charge_e": -3.26, "bader_charges_e": {"Mo1": 1.03, "Cl2": -0.64, "Cl3": -0.53, "O4": -1.58, "O5": -1.55}, "work_function_eV": {"the_layer_alone": 4.62, "with_it": 5.05}, "wavenumbers_cm-1": "46 76 105 121 131 169 187 223 252 323 376 462 471 525 662", "structure_Å": "Mo1 0.00 0.00 2.87; Cl2 0.64 -2.15 4.11; Cl3 -1.64 0.29 4.52; O4 0.01 2.38 3.01; O5 1.96 0.87 3.27; Si(l) 0.83 -1.42 0.90; Si(l) 1.71 2.50 2.65; Si(l) 2.56 -0.12 1.96; Si(l) -1.28 -0.15 0.77; Si(l) -0.49 -2.85 2.27; Si(l) -1.03 3.42 2.11"}}, "notes": ["Past the top further bonds part, to give MoCl2* + 2 O*, so the path doesn't end at the equation's products."], "doubts": ["Some of these results are doubtful; see the notes after them."], "notes_on_the_results": {"doubts": ["MoO2Cl2* moves distant atoms of the slab or the layer by up to 1.16 Å, so its energy may include a change of the face itself.", "In rev-vdW-DF2 1 of 5 starts of MoO2Cl2* on the clean face didn't stay as they were. The lowest of those became MoOCl2* + O*, 0.07 eV below the given state, which may be short-lived.", "O* moves distant atoms of the slab or the layer by up to 0.81 Å, so its energy may include a change of the face itself.", "On a rigid slab the saddle has no imaginary mode, so its lowest one is left out of the rates.", "The top moves an atom of the slab or the layer by 1.32 Å, so it doesn't simply lie on the face as that was cut."]}, "run_times": ["a search for a fragment's layers with the learned potential PET-MAD (113 atoms): 2,237 s on 16 vCPUs (AMD EPYC).", "anneals by molecular dynamics, and relaxations with a learned potential, and not DFT (105 atoms): 147 s on one shared H100.", "relaxations with a learned potential, and not DFT (105 atoms): 1 s on one shared H100.", "rev-vdW-DF2 relaxation of a slab in our DFT code, 5 runs (105 atoms): 83 to 199 s each on 16 vCPUs (AMD EPYC, Intel Xeon).", "rev-vdW-DF2 single point on a slab in our DFT code, with a search for lower electronic states, 6 runs (105 to 110 atoms): 18 to 438 s each on 16 vCPUs (AMD EPYC, Intel Xeon).", "a search for a fragment's poses with the learned potential PET-MAD (110 atoms): 1,194 s on 16 vCPUs (Intel Xeon).", "a search for a step's saddles with the learned potential PET-MAD (110 atoms): 1,857 s on 16 vCPUs (AMD EPYC).", "rev-vdW-DF2 search for a saddle and its ends in our DFT code, with the learned potential PET-MAD choosing the steps (110 atoms): 2,211 s on 16 vCPUs (Intel Xeon).", "r²SCAN+rVV10 single point on a slab in our DFT code, with a search for lower electronic states, 3 runs (105 to 110 atoms): 155 to 304 s each on 16 vCPUs (AMD EPYC, Intel Xeon).", "optB88-vdW single point on a slab in our DFT code, with a search for lower electronic states, 3 runs (105 to 110 atoms): 37 to 51 s each on 16 vCPUs (AMD EPYC).", "RPBE single point on a slab in our DFT code, with a search for lower electronic states, 3 runs (105 to 110 atoms): 45 to 145 s each on 16 vCPUs (AMD EPYC, Intel Xeon).", "rev-vdW-DF2 force constants of an adsorbate by finite differences in our DFT code (110 atoms): 319 s on 16 vCPUs (AMD EPYC)."]}